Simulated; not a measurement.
{"formula": "Ba2BiS3", "space_group": "Immm", "property": "relaxed structure and formation energy", "method": {"name": "r²SCAN+rVV10", "program": "dft"}, "notes": ["A learned potential took the relaxation's first steps, and DFT finished it. No distortion of lower symmetry was looked for, except any that an order of spins or orbitals brings, so the crystal may be unstable against one.", "The values with spin–orbit coupling rest on a further run, with no atom moved. All the others leave it out. In our tests on four compounds of Pb, formation energies lay 0.12 eV per atom below measured enthalpies on average without the coupling, and 0.03 below with it.", "The hull is built from a list of measured and predicted phases of these elements, in the same method. Most of those were relaxed by a learned potential and then loosely by DFT, which in a few left the potential's cell as it was.", "Without spin–orbit coupling, which lowers free atoms of Tl, Pb, Bi and Po, the cohesive energy is too high.", "The states at the Fermi level are averaged over about 0.1 eV.", "A label such as S1 counts that element's sites, in the structure's order.", "The formation energy is relative to bcc Ba, rhombohedral Bi and orthorhombic S₈.", "Our list of phases has no other structure of this formula, so none was compared."], "structure": {"cell": {"a": 4.042, "b": 5.3, "c": 16.774}, "sites": [["Ba", "4i", 0, 0, 0.3504], ["Bi", "2a", 0, 0, 0], ["S", "2d", 0.5, 0, 0.5], ["S", "4i", 0, 0, 0.1664]], "relaxed_in": "r²SCAN+rVV10", "before_relaxation": {"source": "a calculated one from the Alexandria database", "space_group": "Immm", "cell": {"a": 4.142, "b": 5.349, "c": 16.906}, "sites": [["Ba", "4i", 0, 0, 0.3506], ["Bi", "2a", 0, 0, 0], ["S", "2d", 0.5, 0, 0.5], ["S", "4i", 0, 0, 0.1662]]}}, "values": {"formation_energy_eV_per_atom": -1.709, "energy_above_hull_meV_per_atom": 73, "cohesive_energy_eV_per_atom": 4.41, "band_gap_eV": 0.0, "states_at_fermi_level_per_eV_per_atom": 0.09, "unenhanced_sommerfeld_coefficient_mJ_per_K2_per_mol_of_atoms": 0.21, "density_g_per_cm3": 5.36, "volume_Å3_per_atom": 29.94, "magnetic_order": "none", "formation_energy_with_spin_orbit_eV_per_atom": -1.673, "band_gap_with_spin_orbit_eV": 0.0, "states_at_fermi_level_with_spin_orbit_per_eV_per_atom": 0.1, "dimensions_of_bonding": 3, "is_polar": false, "nearest_neighbours_Å": {"Bi–S": 2.65, "Ba–S": 3.09}, "neighbours": {"Ba": "7 S (1 at 3.09, 2 at 3.22 and 4 at 3.34 Å)", "Bi": "4 S (2 at 2.65 and 2 at 2.79 Å) [BiS₄ square]", "S1": "2 Bi at 2.65 Å (180° apart) and 4 Ba at 3.22 Å", "S2": "1 Bi at 2.79 Å and 5 Ba (1 at 3.09 and 4 at 3.34 Å)"}, "lowest_mixture_of_other_formulas": [{"formula": "BaS", "space_group": "Fm-3m", "share_of_atoms": 0.556, "formation_energy_eV_per_atom": -2.448, "structure_is_from": "the Materials Project"}, {"formula": "BaBi2S4", "space_group": "P-6", "share_of_atoms": 0.389, "formation_energy_eV_per_atom": -1.084, "structure_is_from": "the Materials Project"}, {"formula": "Bi", "share_of_atoms": 0.056}], "energy_above_that_mixture_meV_per_atom": 73}, "notes_on_the_results": {"notes": ["Through its 7 S, Ba shares faces with 2 Ba, edges with 7 Ba and 4 Bi, and corners with 6 Ba and 1 Bi. Through its 4 S, Bi shares edges with 8 Ba, and corners with 2 Ba and 2 Bi (Bi–S–Bi 180°).", "No moments survive from a start with parallel spins."], "on_the_method": {"known_error": "On compounds with a large volume per atom in our tests, it missed measured formation enthalpies by 0.06 eV per atom and volumes by 1.7% on average. Its competing phases and elements may have used any of our builds. Put on one zero, their energies agreed within 0.13 meV per atom in nine of ten, but about one magnetic run in fifty ended in another state."}}, "run_times": {"relaxation_and_ground_state": ["The learned potential PET-MAD, first guess at the structure, which DFT may not use (6 atoms): 14 s on 4 vCPUs (AMD EPYC).", "r²SCAN+rVV10 single point, 4 runs (6 atoms): from 7 s (64 k-points, spin-polarised) to 20 s (480 k-points) on 4 vCPUs (AMD EPYC), summing to 46 s.", "r²SCAN+rVV10 relaxation (6 atoms, 240 k-points, 5 steps): 9 s on 16 vCPUs (AMD EPYC).", "r²SCAN+rVV10 single point with band energies (6 atoms, 288 k-points, bands at 215 k-points): 9 s on 16 vCPUs (AMD EPYC).", "r²SCAN+rVV10 single point with density of states (6 atoms, 144 k-points, 1,152-point k-mesh for the density of states): 9 s on 16 vCPUs (AMD EPYC).", "r²SCAN+rVV10+SOC single point with density of states (6 atoms, 144 k-points, 1,152-point k-mesh for the density of states): 18 s on 16 vCPUs (AMD EPYC).", "Together these used 16 vCPU-minutes."]}}